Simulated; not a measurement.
{"step": "CH3C(O)CHC(CH2)O* → CH3CCHC(CH2)O* + O*", "face": "θ-CuAl₂(101)", "about": "Part of a network of reactions for the thermal atomic layer deposition of CuAl2 on itself. The slab was cut from the crystal at rev-vdW-DF2's lattice (a = 6.044, c = 4.870 Å), and is 6.3 Å thick, with its lowest 42% of atoms held and Al and Cu outermost. In rev-vdW-DF2 its surface energy is 20% above that of the lowest face that was tried, (001), at chemical potentials midway between those of the film's equilibria with its two neighbouring solids. In rev-vdW-DF2's tests of this slab with Cl, CO and an adatom, a finer k-mesh than the energies' moved an energy of adsorption by up to 0.03 eV (2.5%), a wider cell (where the site was the same) by 0.01 eV (1.1%), and more held layers by 0.11 eV (10.4%), where the percentages are of those energies' mean size. By rev-vdW-DF2's static energies this ending would take up more Al even at the film's Al-poor limit, so a lone fragment here binds to a face that would probably be partly covered. The film is taken to be this form of the crystal, though it may grow in another, or be amorphous.", "method": "Plane-wave PAW DFT in our DFT code. rev-vdW-DF2 made the structures and vibrations, from starts that learned potentials proposed, and r²SCAN+rVV10, optB88-vdW and RPBE are single points on those structures. optB88-vdW is close kin to rev-vdW-DF2, so their agreement shows little, and RPBE has no dispersion, so it binds large fragments too weakly. A star marks what is adsorbed. Each fragment is alone in its cell on a clean face, where a film that grows is crowded and rough. Energies are electronic, with no zero-point energy unless they say so. The slab is Al48Cu24, with its lowest 30 atoms held, in a cell of 1.41 nm² by 22.5 Å, with a dipole correction. Its k-mesh is 2×2 shifted for structures and 3×3 shifted for energies, which are extrapolated from a Gaussian smearing of 0.2 eV. Each energy had a search for lower electronic states. rev-vdW-DF2's also tested for a magnet, and the other methods have spin only where it found one. Wavenumbers are with the slab held still, so by the reduced mass the stretch of a bond to one of its atoms is too low, by up to about half where that atom is much the lighter. Reactants and products are each at their lowest found, and apart, from runs that aren't among those timed here. Atoms count as bonded within 1.22 times the sum of their covalent radii plus 0.1 Å, and hollows of different stacking aren't told apart.", "search": "The learned potential PET-MAD began 18 scans and 40 guesses with the bonds half made, and refined the lowest, which it also tried at 24 other places. Another learned potential climbed from 32 copies of the lowest tops. DFT tried 1 of the lowest paths, and a lower one may exist. Moves between sites and conformers are taken to be faster than the step. One calculator jumped between all these structures, which is the likely cause of any warning on its trajectory's energy.", "known_errors": ["Against 15 barriers of small molecules on Ru, Rh, Ir and NiAl, derived from measurements (three are those of functionals that match molecular beams, one of them RPBE), the mean absolute error was 0.41 eV (46% of the mean size) in rev-vdW-DF2, 0.50 (55%) in r²SCAN+rVV10, 0.35 (39%) in optB88-vdW and 0.16 (18%) in RPBE. On average rev-vdW-DF2 put the 7 from the gas 0.56 eV (77%) too low, the 5 splittings on the surface 0.29 eV (31%) too low and the 3 recombinations 0.28 eV (22%) too high. In rev-vdW-DF2, 29 differences between them of over 0.2 eV (0.87 on average) were 58% off, and 86% had the right sign. So rev-vdW-DF2 missed our pass mark (0.2 eV and 25%, with differences under 50% off and 85% right in sign). RPBE met it. Trends between faces are barely tested. No measured case had a halogen, a precursor or a large ligand, or was on Mo or a silicide.", "A random 162 steps were searched again on PET-MAD alone, about three times as hard and from another seed. In rev-vdW-DF2 its top was over 0.1 eV lower (about 14% of a typical barrier) in 24, and that much higher in 11. Only 10 of the lower ones were converged saddles that lead to the products, and those were at most 0.5 eV lower.", "As a test of the program alone, VASP made r²SCAN+rVV10 single points on the same structures for 1099 steps of smaller fragments without spin. Its barriers differed from our DFT code's by a mean 0.004 eV (0.6% of their mean size), and by at most 0.03."], "outcome": "The top is a saddle that was converged on DFT's forces, with a negative curvature along its mode. DFT relaxations from its two sides gave the structures before and after it. Those could stop at 0.05 eV/Å, so either may be a shelf and no true minimum.", "top_above_the_reactants_eV": {"rev-vdW-DF2": 0.59, "r²SCAN+rVV10": 0.48, "optB88-vdW": 0.51, "RPBE": 1.0, "range": "0.52 eV, 81% of their mean size (0.11 eV without RPBE)"}, "reaction_energy_eV": {"rev-vdW-DF2": -0.91, "r²SCAN+rVV10": -0.99, "optB88-vdW": -1.05, "RPBE": -0.52, "range": "0.53 eV, 61% of their mean size (0.14 eV without RPBE)", "signs": "agree"}, "rates": {"about": "By transition-state theory, at kT/h over the highest in free energy of the top and the two sides, with no tunnelling, diffusion or count of equivalent paths. Where two fragments meet, a constant is per site, and is to be multiplied by both coverages. The adsorbate's atoms vibrate harmonically on a rigid slab, with imaginary modes and those under 50 cm⁻¹ raised to that, which understates the entropy of what is loosely bound.", "°C": [200, 300, 400], "forward": {"rev-vdW-DF2_zero_point_change_to_the_top_eV": -0.08, "rev-vdW-DF2_prefactor_over_the_top_at_300_°C_per_s": "2.0e+12", "log10_rate_constant_per_s": {"rev-vdW-DF2": [6.8, 7.8, 8.5], "r²SCAN+rVV10": [8.0, 8.8, 9.4], "optB88-vdW": [7.6, 8.5, 9.1], "RPBE": [2.5, 4.2, 5.5], "range": [5.5, 4.6, 3.9], "range_without_RPBE": [1.2, 1.0, 0.9]}}, "backward": {"rev-vdW-DF2_zero_point_change_to_the_top_eV": -0.02, "rev-vdW-DF2_prefactor_over_the_top_at_300_°C_per_s": "5.5e+12", "log10_rate_constant_per_s": {"rev-vdW-DF2": [-3.0, -0.3, 1.7], "r²SCAN+rVV10": [-2.6, 0.1, 2.0], "optB88-vdW": [-3.7, -0.8, 1.2], "RPBE": [-3.2, -0.4, 1.6], "range": [1.1, 0.9, 0.8], "range_without_RPBE": [1.1, 0.9, 0.8]}}}, "in_rev-vdW-DF2": {"apart": {"CH3C(O)CHC(CH2)O*": "C to 1 Al; O to 2 Al; C to 1 Cu; O to 1 Al", "CH3CCHC(CH2)O*": "C to 1 Al; O to 2 Al; C to 1 Cu; C to 1 Al and 1 Cu", "O*": "O to 3 Al"}, "along_the_path": {"before": {"eV_against_the_top_on_the_structures_mesh": -0.01, "parting_C8–O13_Å": 1.61, "bonded": "C to 1 Cu (×2); O to 1 Al; C to 1 Al; C to 2 Al; O to 2 Al"}, "top": {"eV_against_the_top_on_the_structures_mesh": 0.0, "parting_C8–O13_Å": 1.75, "bonded": "C to 1 Cu (×2); O to 1 Al; C to 1 Al; C to 2 Al; O to 2 Al"}, "after": {"eV_against_the_top_on_the_structures_mesh": -1.15, "parting_C8–O13_Å": 2.79, "bonded": "C to 1 Cu (×2); O to 1 Al; C to 1 Al; O to 3 Al"}}, "at_the_top": {"bonds_to_the_slab_Å": {"C1–Cu(s)": [2.14], "C4–Cu(s)": [2.34], "O5–Al(s)": [1.78], "C6–Al(s)": [2.08], "C8–Al(s)": [2.07, 2.55], "O13–Al(s)": [1.82, 1.82]}, "own_bonds_Å": {"C1–C4": 1.39, "C4–O5": 1.35, "C4–C6": 1.47, "C6–C8": 1.49, "C8–C9": 1.5, "C8–O13": 1.75}, "bader_charge_e": -3.09, "bader_charges_e": {"C1": -0.16, "C4": 0.55, "O5": -1.35, "C6": -0.47, "C8": -0.35, "C9": 0.03, "O13": -1.46}, "work_function_eV": {"clean": 4.6, "with_it": 4.33}, "d_band_centre_of_the_bonded_atoms_when_clean_eV": -3.3, "largest_move_of_a_slab_atom_Å": 0.63, "wavenumbers_cm-1": "187i 105 149 170 193 221 243 255 292 324 431 440 485 531 567 613 646 745 773 845 888 954 965 982 1073 1132 1210 1303 1340 1349 1400 1413 1466 2901 2940 2967 2979 3028 3115", "structure_Å": "C1 0.00 0.00 1.68; H2 -1.08 0.04 1.82; H3 0.50 -0.90 2.05; C4 0.71 1.20 1.64; O5 0.04 2.37 1.63; C6 2.17 1.31 1.54; H7 2.58 1.96 2.33; C8 3.03 0.17 1.13; C9 4.18 -0.10 2.05; H10 4.71 0.83 2.33; H11 3.76 -0.54 2.97; H12 4.92 -0.81 1.64; O13 3.77 0.89 -0.29; Cu(s) 0.36 0.14 -0.42; Al(s) -0.52 2.96 0.04; Al(s) 2.57 2.26 -0.26; Al(s) 2.40 -1.37 -0.11; Al(s) 4.74 0.37 -1.74"}}, "run_times": ["a search for a fragment's poses with the learned potential PET-MAD (85 atoms): 1,259 s on 16 vCPUs (Intel Xeon).", "a search for a step's saddles with the learned potential PET-MAD (85 atoms): 1,672 s on 16 vCPUs (AMD EPYC).", "rev-vdW-DF2 search for a saddle and its ends in our DFT code, with the learned potential PET-MAD choosing the steps (85 atoms): 385 s on 16 vCPUs (AMD EPYC).", "rev-vdW-DF2 relaxation of a slab in our DFT code (72 atoms): 53 s on 16 vCPUs (Intel Xeon).", "rev-vdW-DF2 single point on a slab in our DFT code, with a search for lower electronic states, 3 runs (72 to 85 atoms): 18 to 488 s each on 16 vCPUs (AMD EPYC, Intel Xeon).", "r²SCAN+rVV10 single point on a slab in our DFT code, with a search for lower electronic states, 2 runs (72 to 85 atoms): 147 to 152 s each on 16 vCPUs (AMD EPYC, Intel Xeon).", "optB88-vdW single point on a slab in our DFT code, with a search for lower electronic states, 2 runs (72 to 85 atoms): 28 to 83 s each on 16 vCPUs (AMD EPYC, Intel Xeon).", "RPBE single point on a slab in our DFT code, with a search for lower electronic states, 2 runs (72 to 85 atoms): 21 to 61 s each on 16 vCPUs (AMD EPYC, Intel Xeon).", "searches for saddles and their ends with a learned potential, and not DFT (85 atoms): 35 s on one shared H100.", "rev-vdW-DF2 force constants of an adsorbate by finite differences in our DFT code, 3 runs (85 atoms): 283 to 494 s each on 16 vCPUs (AMD EPYC, Intel Xeon)."]}